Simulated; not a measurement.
{"title": "On α-PdCl₂(110), one Pd atom takes 1 Me₂amd in exchange for the surface's halide", "sort": "ligand exchange", "process": "A model of a step in thermal atomic layer etching. Materials and reagents are varied systematically, so this pair needn't be a known or workable etch.", "surface": "α-PdCl₂(110). The reacting atom is one of the top Pd atoms, chosen for its low coordination. It starts with 4 Cl as neighbours, of which no Cl is terminal.", "notation": "Each energy is that of its equation's right side less the left, so it's negative where energy is released. What isn't in square brackets is a gas. Me₂amd is N,N'-dimethylacetamidinate.", "series": [{"series": "On chlorides, heavier halides and chlorinated surfaces, a metal atom takes 1 Me₂amd in exchange for the surface's halide", "what_changes": "the surface", "here": "α-PdCl₂(110)"}, {"series": "On α-PdCl₂(110), one Pd atom takes 1 of an anionic ligand in exchange for the surface's halide", "what_changes": "the ligand", "here": "Me₂amd"}, {"series": "On α-PdCl₂(110), one Pd atom takes one Me₂amd after another", "what_changes": "their number", "here": 1}], "method": {"slab": "The slab was cut from the crystal, at r²SCAN+rVV10's lattice, as a stoichiometric and nonpolar one whose ending the learned potential PET-MAD chose. Both its sides were relaxed in r²SCAN+rVV10 before its lowest atoms were held. For this record DFT relaxed all but the 20 held atoms of the slab's 72 (Pd₂₄Cl₄₈), in a periodic cell of 13.30 by 13.30 Å at 61° (1.55 nm²) that is 30 Å high.", "dft": "Plane-wave PAW DFT in our DFT code, with a cutoff of 570 eV (around which the plane waves fade out), a 2×2 mesh of k-points shifted from Γ by 0.5 and 0.5 of a step, Gaussian smearing of 0.02 eV and a dipole correction. Each gas is one molecule in a box, at the same cutoff. Structures were converged on r²SCAN+rVV10's own forces, to 0.03 eV/Å unless a doubt says otherwise, by our optimiser, in which a learned potential only chooses the next point. Each energy is then a single point with a search for lower electronic states, magnetic ones included. The values in HSE06-D3(BJ), rev-vdW-DF2 and RPBE are such single points on r²SCAN+rVV10's structures, and not those methods' own minima or saddles. RPBE has no dispersion term, so can put a state that dispersion binds, as it does a large adsorbed molecule, far too high.", "search": "Each changed surface was searched with the potential PET-MAD-S 1.6, learned from r²SCAN without spin, with D3(BJ) added, in 144 to 624 relaxations from random starts, short hot dynamics, ligands placed anew and hops of anions. Only forms in which every ligand is whole and bonded to the reacting atom, and no other metal atom has moved by over 1.6 Å, were counted. Those counts include a deeper search, from new starts and with more moves of anions, for the surface without its Pd atom and 2 Cl. The vacancy was also searched without the limit on moves. Molecules' shapes and spins were searched with the learned potential OrbMol-v2. DFT relaxed the lowest one or few of each, and its own lowest is given. A lower form may exist.", "crystal": "The bulk crystal is PdCl₂ in the space group Pnnm, relaxed in r²SCAN+rVV10, with a 6×2×6 mesh of k-points."}, "known_errors": ["This sort missed our check against the temperatures at which chlorosilanes and TiCl₄ begin to etch fluoride powders, which tests only an order. Over 17 cases, the energy of an atom's whole removal from one flat face in r²SCAN+rVV10 put 28 of 38 like pairs (74%) in the measured order, where the mark was 75% and chance gives 50%. Those cases rest on seven slabs, and no other ligand or sort of surface was tested.", "A search with twice the effort and another seed led DFT to a form of one of the changed surfaces over 0.1 eV lower in 11 of 46 repeated cases (by up to 1.33 eV). Those repeats were made without any deeper search. On halides, slabs with 1.5 to 2.1 times the atoms changed 12 cases' energies by 0.076 eV on average (2.1% of their mean size), and by at most 0.22. VASP, on the same structures and where it found the same total moments, changed 26 cases' energies by 0.035 eV on average (1.3% of their mean size), and by at most 0.18. A finer k-mesh changed 24 cases' energies by 0.007 eV on average (0.2% of their mean size), and by at most 0.08.", "With two or more ligands on the atom, one search alone can miss a far lower form. ", "Molecules and crystals passed our check of the changes between like cases, against measured or tabulated enthalpies, which include the vibrations that these energies lack. r²SCAN+rVV10's mean errors, with their shares of the enthalpies' mean size, were 0.17 eV (5%) for 19 sublimations of halides, 0.10 eV (9%) for 13 gaseous dimers and adducts, 0.31 eV (33%) for 9 gas reactions that each exchange two to four F for Cl (half of it from InF₃ alone) and 0.33 eV (35%) for 4 reactions that form gaseous acetylacetonates. In the first two groups its values mostly lie above the enthalpies. On r²SCAN+rVV10's structures the four shares were 4, 8, 50 and 52% in HSE06-D3(BJ); 11, 10, 39 and 46% in rev-vdW-DF2; 43, 42, 41 and 53% in RPBE; 4, 5, 35 and 24% in ωB97M-V.", "Energies are electronic ones, extrapolated to no smearing, with no zero-point, thermal or entropy terms and no spin–orbit coupling. They hold for this slab and coverage, and the slab's size wasn't varied for this case.", "These are differences between minima. No barrier was calculated, nor any decomposition of the ligands, and each gas is the one written molecule, though some would condense or form larger ones."], "values": [{"quantity": "energy to take up the last ligand from its acid", "definition": "[the starting surface] + H(Me₂amd) → [the surface with 1 Me₂amd on its Pd atom and 1 Cl fewer] + HCl", "eV": {"r²SCAN+rVV10": 0.31, "HSE06-D3(BJ)": 0.47, "rev-vdW-DF2": 0.19, "RPBE": 0.52}, "agreement": "The 3 methods with dispersion agree on the sign, and span 0.28 eV, or 90% of r²SCAN+rVV10's value. RPBE, without dispersion, has the same sign as r²SCAN+rVV10."}, {"quantity": "energy for the atom to leave with its ligands", "definition": "[the surface with 1 Me₂amd on its Pd atom and 1 Cl fewer] → [the surface without its Pd atom and 2 Cl] + PdCl(Me₂amd)", "eV": {"r²SCAN+rVV10": 4.32, "HSE06-D3(BJ)": 4.48, "rev-vdW-DF2": 3.75, "RPBE": 1.42}, "agreement": "The 3 methods with dispersion agree on the sign, and span 0.73 eV, or 17% of r²SCAN+rVV10's value. RPBE, without dispersion, has the same sign as r²SCAN+rVV10."}, {"quantity": "energy for the atom to leave as its plain halide", "definition": "[the starting surface] → [the surface without its Pd atom and 2 Cl] + PdCl₂", "eV": {"r²SCAN+rVV10": 5.25, "HSE06-D3(BJ)": 5.58, "rev-vdW-DF2": 4.62, "RPBE": 2.37}, "agreement": "The 3 methods with dispersion agree on the sign, and span 0.96 eV, or 18% of r²SCAN+rVV10's value. RPBE, without dispersion, has the same sign as r²SCAN+rVV10."}, {"quantity": "energy of the whole removal from this site", "definition": "[the starting surface] + H(Me₂amd) → [the surface without its Pd atom and 2 Cl] + PdCl(Me₂amd) + HCl", "eV": {"r²SCAN+rVV10": 4.62, "HSE06-D3(BJ)": 4.95, "rev-vdW-DF2": 3.94, "RPBE": 1.93}, "agreement": "The 3 methods with dispersion agree on the sign, and span 1.01 eV, or 22% of r²SCAN+rVV10's value. RPBE, without dispersion, has the same sign as r²SCAN+rVV10."}, {"quantity": "energy of the vacancy's healing", "definition": "[the surface without its Pd atom and 2 Cl] → [the surface without its Pd atom and 2 Cl, with its other metal atoms free to change sites]", "eV": {"r²SCAN+rVV10": -1.26, "HSE06-D3(BJ)": -1.17, "rev-vdW-DF2": -1.23, "RPBE": -1.37}, "agreement": "The 3 methods with dispersion agree on the sign, and span 0.09 eV, or 7% of r²SCAN+rVV10's value. RPBE, without dispersion, has the same sign as r²SCAN+rVV10."}, {"quantity": "energy of the whole removal from the bulk crystal", "definition": "[one Pd atom's share of the bulk crystal] + H(Me₂amd) → PdCl(Me₂amd) + HCl", "eV": {"r²SCAN+rVV10": 2.33, "HSE06-D3(BJ)": 2.41, "rev-vdW-DF2": 2.01, "RPBE": 1.04}, "agreement": "The 3 methods with dispersion agree on the sign, and span 0.40 eV, or 17% of r²SCAN+rVV10's value. RPBE, without dispersion, has the same sign as r²SCAN+rVV10."}], "notes": ["For PdCl₂, a form whose total moment is 2 μB smaller lies only 0.21 eV higher in r²SCAN+rVV10. The other methods didn't calculate it.", "The energies of leaving and removal are to the vacancy at the atom's own site. Adding the energy of healing gives them once its neighbours have moved."], "states": {"about": "All of these are r²SCAN+rVV10's, unless a key names another method. An atom's number is its place in the cell, and a bonded neighbour is any atom within about 1.3 times the sum of the covalent radii. Atoms' moments are Hirshfeld's. A slab's gap and edges are those of the whole thin slab at its k-points, surface states and underside included, so they aren't the material's own. Those points omit Γ, so they can overstate even the slab's gap, and serve only to compare states. Where a molecule has no bound empty level, its LUMO is a state of its box. The dipole is the whole cell's, and is positive where its positive end is on top. Numbers differ from state to state. Positions are those of the reacting atom, its ligands and their bonded neighbours, or of the atoms around a vacancy, with the vacuum along +z.", "each": [{"state": "the starting surface", "formula": "Pd₂₄Cl₄₈", "bonded_neighbours_Å": {"Pd15": "Cl58 2.31, Cl59 2.31, Cl60 2.31, Cl69 2.31"}, "bonds_that_tie_it_to_the_surface_Å": {"Pd15": [2.31, 2.31, 2.31, 2.31]}, "bader_charges_e": {"Pd15": 0.69}, "gap_eV": {"r²SCAN+rVV10": 1.17, "HSE06-D3(BJ)": 2.55}, "band_edges_from_the_vacuum_eV": {"r²SCAN+rVV10": {"highest_filled": -6.67, "lowest_empty": -5.5}, "HSE06-D3(BJ)": {"highest_filled": -7.51, "lowest_empty": -4.96}}, "dipole_e_Å": 0.0, "positions_Å": "Pd15 13.48 4.01 14.07; Cl58 12.97 1.76 14.23; Cl59 11.26 4.66 14.22; Cl60 13.98 6.27 14.00; Cl69 15.70 3.36 14.00"}, {"state": "the surface with 1 Me₂amd on its Pd atom and 1 Cl fewer", "formula": "Pd₂₄C₄H₉N₂Cl₄₇", "other_starts_relaxed_by_dft_lie_higher_by_eV": [0.0, 0.06, 0.08], "bonded_neighbours_Å": {"Pd15": "N72 2.00, Cl57 2.31, Cl59 2.35, Cl58 2.41"}, "bonds_that_tie_it_to_the_surface_Å": {"Pd15": [2.31, 2.35, 2.41]}, "ligands'_bonds_to_metal_atoms_Å": ["Me₂amd: N72–Pd15 2.00, N76–Pd22 2.00"], "rise_from_its_starting_place_Å": 0.8, "bader_charges_e": {"Pd15": 0.71, "N72": -1.16, "N76": -1.16, "sum over the ligands": -0.13}, "gap_eV": {"r²SCAN+rVV10": 0.51, "HSE06-D3(BJ)": 1.68}, "band_edges_from_the_vacuum_eV": {"r²SCAN+rVV10": {"highest_filled": -5.32, "lowest_empty": -4.81}, "HSE06-D3(BJ)": {"highest_filled": -5.96, "lowest_empty": -4.28}}, "dipole_e_Å": 0.63, "positions_Å": "Pd15 13.72 4.25 14.87; Pd22 15.52 1.20 14.87; Cl57 13.57 2.10 15.71; Cl58 11.45 4.52 14.11; Cl59 13.95 6.28 13.71; N72 15.44 4.58 15.83; C73 15.31 5.88 16.50; C74 16.47 3.82 16.16; C75 17.58 4.47 16.95; N76 16.64 2.54 15.83; C77 17.72 1.80 16.50; H78 15.90 6.66 15.99; H79 15.60 5.83 17.55; H80 14.27 6.20 16.46; H81 17.65 5.53 16.71; H82 18.54 4.01 16.73; H83 17.39 4.38 18.03; H84 18.68 1.95 15.99; H85 17.81 2.08 17.55; H86 17.50 0.74 16.46"}, {"state": "H(Me₂amd)", "formula": "C₄H₁₀N₂", "other_starts_relaxed_by_dft_lie_higher_by_eV": [0.05], "bonded_neighbours_Å": {"H1": "N2 1.00"}, "bader_charges_e": {"H1": 0.39, "N6": -1.24}}, {"state": "HCl", "formula": "HCl", "bonded_neighbours_Å": {"H1": "Cl2 1.28"}, "bader_charges_e": {"H1": 0.29, "Cl2": -0.29}}, {"state": "the surface without its Pd atom and 2 Cl", "formula": "Pd₂₃Cl₄₆", "other_starts_relaxed_by_dft_lie_higher_by_eV": [0.06, 0.14, 0.23, 0.41], "bonded_neighbours_Å": {"Cl57": "Pd16 2.24", "Cl66": "Pd21 2.24", "Pd16": "Cl57 2.24, Cl60 2.31, Cl59 2.38, Cl41 2.42", "Pd21": "Cl66 2.24, Cl65 2.31, Cl62 2.38, Cl40 2.42"}, "gap_eV": {"r²SCAN+rVV10": 0.56, "HSE06-D3(BJ)": 1.68}, "dipole_e_Å": -0.51, "positions_Å": "Pd16 12.09 7.14 13.87; Pd21 15.55 1.28 13.87; Cl57 14.22 6.67 14.40; Cl66 16.16 3.37 14.40"}, {"state": "PdCl(Me₂amd)", "formula": "PdC₄H₉N₂Cl", "other_starts_relaxed_by_dft_lie_higher_by_eV": [0.59], "bonded_neighbours_Å": {"Pd1": "N7 1.97, N3 2.05, Cl2 2.24, C5 2.43"}, "bader_charges_e": {"Pd1": 0.64, "Cl2": -0.56, "N3": -1.19, "N7": -1.08}, "homo_lumo_gap_eV": {"r²SCAN+rVV10": 1.77, "HSE06-D3(BJ)": 3.08}, "positions_Å": "Pd1 8.05 10.66 8.48; Cl2 6.51 11.66 7.18; N3 9.44 9.62 9.57; C4 10.78 9.91 10.01; C5 9.14 8.53 8.88; C6 10.00 7.33 8.68; N7 7.93 8.70 8.33; C8 7.53 8.00 7.13; H9 10.75 10.76 10.69; H10 11.45 10.16 9.18; H11 11.21 9.07 10.55; H12 10.61 7.45 7.79; H13 9.39 6.44 8.55; H14 10.67 7.18 9.53; H15 8.20 8.18 6.28; H16 7.49 6.93 7.33; H17 6.53 8.33 6.85"}, {"state": "PdCl₂", "formula": "PdCl₂", "other_starts_relaxed_by_dft_lie_higher_by_eV": [0.21], "bonded_neighbours_Å": {"Pd1": "Cl2 2.18, Cl3 2.18"}, "bader_charges_e": {"Pd1": 0.68, "Cl3": -0.34}, "moments_muB": {"molecule": 2.0, "Pd1": 1.11, "Cl2": 0.44, "Cl3": 0.44}}, {"state": "the surface without its Pd atom and 2 Cl, with its other metal atoms free to change sites", "formula": "Pd₂₃Cl₄₆", "other_starts_relaxed_by_dft_lie_higher_by_eV": [0.2], "bonded_neighbours_Å": {"Pd7": "Cl54 2.34, Cl42 2.34, Cl66 2.35, Cl57 2.35", "Cl66": "Pd21 2.31, Pd7 2.35", "Cl57": "Pd16 2.31, Pd7 2.35", "Pd21": "Cl66 2.31, Cl40 2.32, Cl62 2.32, Cl65 2.35", "Pd16": "Cl57 2.31, Cl41 2.32, Cl59 2.32, Cl60 2.35"}, "gap_eV": {"r²SCAN+rVV10": 1.15, "HSE06-D3(BJ)": 2.52}, "dipole_e_Å": -0.06}]}, "run_times": ["r²SCAN+rVV10 relaxation in our DFT code, with the learned potential PET-MAD choosing the steps, 12 runs (69 to 86 atoms): 73 to 434 s each on 16 vCPUs (AMD EPYC, Intel Xeon).", "r²SCAN+rVV10 single point in our DFT code, with a search for lower electronic states, 12 runs (69 to 86 atoms): 281 to 994 s each on 16 vCPUs (AMD EPYC, AMD EPYC 9755, Intel Xeon 6975P-C).", "search for low forms with the learned potential PET-MAD and D3(BJ), 5 runs (69 to 86 atoms): 975 to 2,567 s each on 16 vCPUs (AMD EPYC, Intel Xeon).", "search for low forms with the learned potential PET-MAD and D3(BJ) (72 atoms): 935 s on 32 vCPUs (AMD EPYC).", "rev-vdW-DF2 single point in our DFT code, with a search for lower electronic states, 4 runs (69 to 86 atoms): 170 to 527 s each on 16 vCPUs (AMD EPYC, Intel Xeon).", "RPBE single point in our DFT code, with a search for lower electronic states, 4 runs (69 to 86 atoms): 154 to 363 s each on 16 vCPUs (AMD EPYC, Intel Xeon 6975P-C).", "HSE06-D3(BJ) single point in our DFT code, with a search for lower electronic states, 2 runs (69 to 72 atoms): 30 to 31 s each on one H200.", "HSE06-D3(BJ) single point in our DFT code, with a search for lower electronic states, 2 runs (69 to 86 atoms): 40 to 82 s each on one H100.", "search for a molecule's low forms with the learned potential OrbMol-v2, 4 runs (2 to 17 atoms): 9 to 127 s each on 8 vCPUs (AMD EPYC, Intel Xeon).", "r²SCAN+rVV10 relaxation of a molecule in our DFT code, with the learned potential OrbMol-v2 choosing the steps, 7 runs (2 to 17 atoms): 13 to 322 s each on 16 vCPUs (AMD EPYC, Intel Xeon).", "r²SCAN+rVV10 single point of a molecule in our DFT code, with a search for lower electronic states, 5 runs (2 to 16 atoms): 37 to 174 s each on 8 vCPUs (AMD EPYC).", "rev-vdW-DF2 single point of a molecule in our DFT code, with a search for lower electronic states, 3 runs (2 to 16 atoms): 21 to 48 s each on 8 vCPUs (AMD EPYC).", "RPBE single point of a molecule in our DFT code, with a search for lower electronic states, 3 runs (2 to 16 atoms): 9 to 41 s each on 8 vCPUs (AMD EPYC).", "HSE06-D3(BJ) single point of a molecule in our DFT code, with a search for lower electronic states (16 atoms): 27 s on 16 vCPUs (AMD EPYC).", "ωB97M-V single point of a molecule in our DFT code, with a search for lower electronic states (16 atoms): 129 s on 16 vCPUs (AMD EPYC).", "HSE06-D3(BJ) single point of a molecule in our DFT code, with a search for lower electronic states (2 atoms): 17 s on 8 vCPUs (AMD EPYC).", "ωB97M-V single point of a molecule in our DFT code, with a search for lower electronic states (2 atoms): 60 s on 8 vCPUs (AMD EPYC).", "r²SCAN+rVV10 single point of a molecule in our DFT code, with a search for lower electronic states, 2 runs (17 atoms): 119 to 167 s each on 16 vCPUs (Intel Xeon 6975P-C).", "rev-vdW-DF2 single point of a molecule in our DFT code, with a search for lower electronic states (17 atoms): 25 s on 16 vCPUs (AMD EPYC).", "RPBE single point of a molecule in our DFT code, with a search for lower electronic states (17 atoms): 40 s on 16 vCPUs (Intel Xeon).", "HSE06-D3(BJ) single point of a molecule in our DFT code, with a search for lower electronic states (17 atoms): 13 s on one H100.", "ωB97M-V single point of a molecule in our DFT code, with a search for lower electronic states (17 atoms): 33 s on one H100.", "HSE06-D3(BJ) single point of a molecule in our DFT code, with a search for lower electronic states (3 atoms): 18 s on one H200.", "ωB97M-V single point of a molecule in our DFT code, with a search for lower electronic states (3 atoms): 37 s on one H200.", "r²SCAN+rVV10 single point of the bulk crystal in our DFT code, with a search for lower electronic states (6 atoms): 10 s on 16 vCPUs (AMD EPYC).", "rev-vdW-DF2 single point of the bulk crystal in our DFT code, with a search for lower electronic states (6 atoms): 7 s on 16 vCPUs (AMD EPYC).", "RPBE single point of the bulk crystal in our DFT code, with a search for lower electronic states (6 atoms): 5 s on 16 vCPUs (AMD EPYC).", "HSE06-D3(BJ) single point of the bulk crystal in our DFT code, with a search for lower electronic states (6 atoms): 12 s on one H200."]}